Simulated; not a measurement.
{"formula": "YbMoO4Cl", "space_group": "P-1", "property": "lattice thermal conductivity", "of": {"temperature_K": 600}, "method": {"name": "the phonons' Boltzmann equation with three-phonon, four-phonon and isotope scattering but none by spins, and wave-like tunnelling between branches, on forces from r²SCAN", "program": "The DFT code, phono3py 4.13 and FourPhonon 1.3, with our own scripts for the force constants", "known_error": "In our test of r²SCAN near 300 K on 7 crystals with such strongly damped phonons, it was typically a factor of 1.4 from the measured value, and mostly too low. None of those was a metal or a magnet, or held hydrogen."}, "notes": ["The crystal is taken as perfectly ordered, and any mixing of its elements on one kind of site, as in a solid solution, would usually lower the conductivity, and greatly if their masses differ widely.", "The conductivity is a mean over directions, for the perfect lattice as it is at 0 K, whether or not that survives to this temperature.", "The force constants were fitted to the forces in 70 randomly displaced supercells, with Born charges found by perturbation theory with PBEsol+U, on the crystal as relaxed in that, with a U of 4.38 eV on Mo and 5.4 eV on Yb.", "The forces are those of the ferromagnetic state that was calculated, at 0 K. Heat that the spins carry is left out, and so is their scattering of phonons. That scattering would lower the lattice's part, above all where the spins are disordered. In our test at 300 K, MnF₂, MnO and MnTe, and NiO and Fe₂O₃ with a U, came out at 0.7 to 1.4 times their measured conductivities, but Cr₂O₃ at 3.4 times.", "The strongest bonds set the cubic forces' share, which says little of a loosely held atom.", "The carriers' medians are weighted by the heat that each mode carries, and that of the free path needn't be the product of the other two. These medians follow whichever modes still carry the heat, so more scattering can raise them.", "Branches are counted from the lowest at each wavevector.", "The phonons' mesh has 567 wavevectors, and a listed mode's share of the heat is that of all its equivalent wavevectors together. The modes nearest Γ also stand for the longer waves that the mesh misses, so their shares, and those of the lowest frequencies, depend on the mesh. The four-phonon rates are sampled at random, so the lifetime and share of a mode that is scattered mostly that way can be far off.", "Tunnelling between branches is in the conductivity, and is left out of the shares of the heat and of the medians.", "The heat capacity and the diffusivity too are the vibrations' alone.", "Wavevectors q are in the reciprocal axes of the conventional cell.", "The values leave out spin–orbit coupling.", "The remaining notes are on the crystal's structure and ground state.", "r²SCAN binds trivalent Yb too weakly, by about 0.6 eV for each Yb atom beyond its usual error, and divalent YbCl₂ by 0.4, in our tests against measurement. It also puts Yb's filled 4f levels too high, which narrows the gap of a compound of divalent Yb or closes it.", "Beside the open 4f shell of trivalent Ce, Eu or Yb, the gap in r²SCAN usually opens at the 4f levels, and was 4 to 8 times too narrow in our tests on five oxides.", "r²SCAN can choose the wrong magnetic order, or give one to a crystal that really has none."], "caution": "Some of these results are doubtful; see the notes after them.", "values": {"conductivity_W_per_m_K": 1.4, "conductivity_by_axis_W_per_m_K": {"a": 1.4, "b": 1.5, "c": 1.3}, "principal_conductivities_W_per_m_K": [1.3, 1.4, 1.6], "isotopically_pure_conductivity_W_per_m_K": 1.4, "conductivity_in_100_nm_grains_W_per_m_K": 1.2, "conductivity_by_axis_within_one_100_nm_grain_W_per_m_K": {"a": 1.2, "b": 1.3, "c": 1.2}, "frequency_below_which_heat_is_carried_in_100_nm_grains_cm-1": {"50%": 48, "90%": 231}, "percent_of_heat_by_the_lowest_three_branches_in_100_nm_grains": 72, "lattice_thermal_diffusivity_mm2_per_s": 0.62, "isochoric_heat_capacity_MJ_per_m3_K": 2.26, "heat_carriers": {"median_free_path_nm": 9.9, "median_speed_km_per_s": 2.4, "median_lifetime_ps": 3.7, "percent_of_heat_capacity_that_carries_half_the_heat": 0.83}, "frequency_below_which_heat_is_carried_cm-1": {"50%": 41, "90%": 208}, "percent_of_heat_by_frequency_cm-1": {"0 to 100": 80, "100 to 200": 9, "200 to 300": 3, "300 to 400": 2, "400 to 500": 0, "500 to 600": 0, "600 to 700": 0, "700 to 800": 2, "over 800": 4}, "percent_of_heat_by_branch": {"1": 25, "2": 33, "3": 19, "4": 2, "5": 1, "6": 1, "7 to 42": 20}, "modes_that_carry_the_most_heat": [{"branch": 2, "at": "q = (0, 1/9, 0)", "equivalent_wavevectors": 2, "frequency_cm-1": 18, "speed_km_per_s": 3.7, "lifetime_ps": 20, "percent_of_heat": 2.8}, {"branch": 2, "at": "q = (1/9, 0, 0)", "equivalent_wavevectors": 2, "frequency_cm-1": 21, "speed_km_per_s": 3.5, "lifetime_ps": 18, "percent_of_heat": 2.3}, {"branch": 3, "at": "q = (0, 1/9, 0)", "equivalent_wavevectors": 2, "frequency_cm-1": 30, "speed_km_per_s": 4.9, "lifetime_ps": 9.7, "percent_of_heat": 2.3}, {"branch": 2, "at": "q = (0, 0, 1/7)", "equivalent_wavevectors": 2, "frequency_cm-1": 17, "speed_km_per_s": 2.4, "lifetime_ps": 26, "percent_of_heat": 1.9}, {"branch": 3, "at": "q = (1/9, 0, 0)", "equivalent_wavevectors": 2, "frequency_cm-1": 29, "speed_km_per_s": 4.4, "lifetime_ps": 8.4, "percent_of_heat": 1.8}, {"branch": 3, "at": "q = (1/9, 1/9, 0)", "equivalent_wavevectors": 2, "frequency_cm-1": 40, "speed_km_per_s": 4.9, "lifetime_ps": 6.0, "percent_of_heat": 1.5}, {"branch": 1, "at": "q = (0, 1/9, 0)", "equivalent_wavevectors": 2, "frequency_cm-1": 14, "speed_km_per_s": 2.5, "lifetime_ps": 25, "percent_of_heat": 1.4}, {"branch": 3, "at": "q = (0, 1/9, 1/7)", "equivalent_wavevectors": 2, "frequency_cm-1": 37, "speed_km_per_s": 4.2, "lifetime_ps": 7.2, "percent_of_heat": 1.4}], "heat_capacity_weighted_anharmonic_linewidth_percent_of_frequency": 6.6, "that_linewidth_without_four_phonon_scattering_percent": 4.4, "cubic_forces_at_classical_thermal_displacements_percent_of_harmonic": 20, "four_phonon_percent_of_heat_carrying_phonons_scattering": 27, "tunnelling_percent_of_conductivity": 27}, "structure": {"cell": {"a": 5.9, "b": 6.506, "c": 6.856, "alpha": 73.89, "beta": 77.69, "gamma": 70.92}, "sites": [["Yb", "2i", 0.2424, 0.2006, 0.3657], ["Mo", "2i", 0.3815, 0.356, 0.7643], ["O", "2i", 0.0944, 0.5201, 0.6989], ["O", "2i", 0.3608, 0.251, 0.0292], ["O", "2i", 0.4197, 0.4775, 0.3077], ["O", "2i", 0.475, 0.1312, 0.63], ["Cl", "2i", 0.0007, 0.9652, 0.2716]], "relaxed_in": "r²SCAN", "starting_structure": "a calculated one from the Materials Project"}, "ground_state": {"method": "r²SCAN", "program": "dft", "energy_above_hull_meV_per_atom": 0, "magnetic_order": "ferromagnetic", "kind_of_order_is_decided_in_this_method": false}, "notes_on_the_results": {"notes": ["The direction of the lowest principal value lies 35° from c.", "The conductivity would be 33% higher without four-phonon scattering, and unchanged in the relaxation-time approximation.", "Our own correction for the longest sound waves, which phono3py's mesh samples poorly, gives 10% of the conductivity.", "The grains' walls are taken to scatter every phonon. The conductivity in grains includes 0.38 W/(m K) of tunnelling, which was calculated again with the walls' scattering added to the modes' widths. The values by axis within one grain include tunnelling.", "Tunnelling isn't calculated again for the mean values without four-phonon scattering and with one isotope of each element, but is held at 0.38 W/(m K).", "By the fitted force constants, the lowest optical mode at Γ is 62 cm⁻¹, with 41% of its kinetic energy on Cl, 29% on Yb and 24% on O; and the lowest mode of the waves that double the cell, at q = (0, 0, 1/2), is 39 cm⁻¹, with 50% of its kinetic energy on Yb, 20% on Mo, 15% on Cl and 15% on O. Under 40 cm⁻¹ the fit can be off by tens of cm⁻¹, and can hide a weak instability. A mode can be low because its atoms are heavy, so these shares needn't show which atom is held most loosely.", "At 600 K its phonons are strongly damped. Heat then also shifts their frequencies, which is left out, and can change the value by a third or more.", "The fitted force constants give no imaginary phonon.", "Its harmonic spectrum, by frozen waves, isn't settled, since shifts of the atoms by about 0.003 Å changed the energy or the moments by more than harmonic forces allow. So its stability isn't known, and the same may have spoilt the numbers here.", "The remaining notes are on the crystal's structure and ground state.", "The crystal's relaxation began in space group C2/m with 14 atoms in the primitive cell, and didn't keep that symmetry.", "Learned potentials relaxed some other structures of this formula and put them higher, and DFT didn't calculate them, so one may still be lower.", "The magnetic order is undecided, since the lowest states are too close to rank with confidence."]}, "run_times": {"this_property": ["Drawing of randomly displaced supercells: 4 s on 4 vCPUs (AMD EPYC).", "r²SCAN single point, 74 runs (spin-polarised): from 47 s (84 atoms, 4 k-points) to 4.7 min (140 atoms, 8 k-points) on 16 vCPUs (AMD EPYC), summing to 3.0 h.", "PBEsol+U single point, 5 runs (spin-polarised): from 18 s (28 atoms, 24 k-points) to 2.8 min (28 atoms, 128 k-points) on 16 vCPUs (AMD EPYC), summing to 7.2 min.", "PBEsol+U search for the lowest filling of the orbitals (28 atoms, 8 k-points, spin-polarised, light settings): 11 min on 4 vCPUs (AMD EPYC).", "PBEsol+U relaxation (28 atoms, 48 k-points, spin-polarised, 7 steps): 5.8 min on 16 vCPUs (AMD EPYC).", "PBEsol+U single point with band energies, 2 runs (14 atoms, 192 k-points, spin-polarised): 43 s (bands at 44 k-points) and 82 s (bands at 302 k-points) on 16 vCPUs (AMD EPYC).", "PBEsol+U DFPT permittivity and Born charges with their ground state (14 atoms, 96 k-points, spin-polarised): 11 min on 16 vCPUs (AMD EPYC).", "phono3py and FourPhonon, phonon Boltzmann transport with three-phonon scattering and randomly sampled four-phonon processes, after a fit of force constants to given forces (14 atoms, 567 three-phonon q-points): 12 min on 16 vCPUs (AMD EPYC).", "Together these used 59 vCPU-hours."]}}